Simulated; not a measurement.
{"material": "amorphous Ni₈₅N₁₅", "nominal_atomic_percent": {"N": 15.0, "Ni": 85.0}, "how_its_cells_were_made": "The learned potential PET-MAD-S 1.6 cooled 6 melts of about 100 atoms (starting temperature 1900 to 2100 K) at 42 to 410 K/ps, with its pressure corrected to DFT's, to 45% of their starting temperature, and then to 300 K in a few ps. VASP, in r²SCAN at one k-point, with collinear spin from a ferromagnetic start, then relaxed each glass's atoms and volume at 0 K. Springs keep nitrogen atoms from pairing while a cell is hot, so a real melt might lose that nitrogen as gas. So fast a quench leaves more disorder than a real glass has, and the composition may really crystallise or unmix.", "cell": "Number 1 of 6. One cell's values scatter about the glass's.", "atoms_in_the_cell": {"N": 16, "Ni": 88}, "structure": {"method": "A learned potential's quench, relaxed in r²SCAN by VASP.", "cubic_cell_side_angstrom": 10.269, "positions_angstrom": {"N": [[2.53, 1.04, 9.53], [9.28, 1.33, 8.43], [3.92, 9.45, 4.29], [4.36, 6.36, 3.0], [9.99, 7.23, 8.06], [9.85, 4.14, 7.62], [6.28, 1.66, 7.16], [6.45, 7.52, 5.6], [4.92, 1.0, 1.43], [0.65, 3.14, 2.83], [7.52, 2.99, 3.29], [2.88, 2.8, 6.69], [2.11, 5.37, 0.53], [3.74, 5.75, 6.15], [2.28, 8.65, 7.29], [4.7, 8.65, 9.88]], "Ni": [[8.87, 9.81, 6.07], [5.69, 9.03, 4.64], [1.38, 10.22, 0.18], [8.19, 4.63, 8.22], [6.56, 0.87, 0.3], [9.91, 7.27, 6.24], [0.52, 3.0, 4.68], [7.75, 2.93, 0.03], [3.37, 0.06, 1.94], [9.82, 8.73, 0.2], [0.76, 6.57, 0.74], [1.21, 8.05, 8.8], [5.02, 6.97, 6.65], [8.67, 8.52, 8.25], [7.62, 0.66, 8.06], [6.7, 0.73, 5.6], [2.44, 2.07, 0.69], [7.36, 5.95, 6.17], [7.31, 4.56, 4.26], [1.4, 8.59, 2.04], [7.95, 9.61, 1.37], [3.26, 4.59, 7.46], [3.18, 6.11, 4.47], [9.83, 2.95, 9.05], [4.07, 2.26, 2.66], [6.53, 3.8, 1.95], [1.05, 6.68, 3.37], [9.24, 3.88, 2.96], [9.27, 4.63, 0.57], [3.55, 9.21, 6.04], [4.5, 4.48, 9.56], [10.23, 8.6, 4.18], [7.9, 5.82, 2.19], [4.56, 4.51, 3.18], [9.15, 6.51, 9.51], [3.05, 8.34, 0.37], [3.19, 3.22, 4.82], [10.11, 0.08, 2.19], [5.11, 4.65, 5.58], [0.63, 5.63, 7.94], [8.41, 2.13, 4.65], [2.46, 0.08, 8.02], [7.03, 3.24, 6.45], [0.06, 10.17, 8.29], [6.39, 9.11, 9.24], [1.88, 4.39, 3.18], [5.09, 6.85, 9.74], [4.69, 2.45, 6.54], [2.48, 6.89, 6.81], [1.02, 5.37, 5.35], [8.12, 1.68, 2.11], [0.08, 2.47, 1.23], [1.18, 3.42, 7.06], [1.0, 9.37, 6.18], [6.01, 2.66, 8.7], [6.98, 8.06, 2.76], [3.25, 4.13, 1.23], [4.2, 0.91, 4.62], [3.88, 8.38, 8.28], [2.79, 6.2, 9.35], [2.91, 6.39, 1.86], [2.03, 1.33, 5.88], [5.58, 6.22, 1.66], [8.04, 7.93, 4.84], [9.26, 6.04, 4.19], [9.1, 0.84, 10.2], [3.92, 8.17, 3.03], [7.44, 7.46, 0.47], [8.17, 10.05, 3.75], [2.13, 9.76, 4.0], [9.74, 1.71, 6.68], [4.21, 0.3, 9.85], [5.85, 4.9, 7.82], [1.71, 1.67, 3.03], [0.06, 0.66, 4.55], [6.02, 0.46, 2.82], [5.13, 0.25, 7.54], [5.48, 8.88, 1.23], [9.33, 7.7, 2.24], [1.57, 4.09, 9.65], [7.02, 6.84, 8.41], [6.82, 5.1, 10.15], [5.83, 6.52, 4.16], [9.18, 4.25, 5.94], [6.73, 8.78, 6.89], [4.98, 2.62, 0.53], [5.9, 2.62, 4.17], [3.23, 2.42, 8.55]]}}, "density": {"method": "The volume that VASP's r²SCAN gave after the learned potential's quench.", "known_error": "Against 31 measured amorphous metals it was 3% high on average, and its root-mean-square error in a change was 9%.", "g_per_cm3": 8.26}}